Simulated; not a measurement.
{"formula": "Ba3SrMo2O9", "space_group": "P-3m1", "property": "magnetic ground state among collinear orders", "method": {"name": "r²SCAN+U (U = 2.7 eV on Mo)", "program": "dft", "known_error": "On oxides and halides with a U in our tests, it told rightly whether a magnet has a net moment or is an antiferromagnet in 158 of 184, missed measured ordered moments by 0.3 μB on average, and gave an order to 10 of 11 that really have none. Its competing phases and elements may have used one too. Put on one zero, their energies agreed within 0.13 meV per atom in nine of ten, but about one magnetic run in fifty ended in another state."}, "notes": ["The moments are spins alone, and a site's is that within a sphere whose radius is about 0.4 of its atom's shortest bond. That holds only a third to three quarters of a 4d or 5d ion's spin.", "The gap in r²SCAN+U may be too narrow, but a U on Mo or W can also open a gap in a crystal that is really a metal.", "A U can give moments to a compound with one d electron that really has none, as it does the metal SrVO₃, and VO₂, whose ions really pair."], "caution": "Some of these results are doubtful; see the notes after them.", "structure": {"cell": {"a": 5.96, "c": 7.452}, "sites": [["Ba", "1a", 0, 0, 0], ["Ba", "2d", "1/3", "2/3", 0.3006], ["Sr", "1b", 0, 0, 0.5], ["Mo", "2d", "1/3", "2/3", 0.8373], ["O", "3e", 0.5, 0, 0], ["O", "6i", 0.1787, 0.8213, 0.7034]], "relaxed_in": "r²SCAN+U (U = 2.7 eV on Mo)", "starting_structure": "a calculated one from the Alexandria database"}, "values": {"magnetic_order": "antiferromagnetic", "kind_of_order_is_decided_in_this_method": true, "net_moment_μB_per_formula_unit": 0.0, "site_moments_μB": {"Mo": [0.48, -0.48]}, "list_of_orders": [{"order": "the ground state's order (spins opposed in all of the Mo–Mo pairs at 4.22 Å and none at 6.09 Å)", "energy_meV_per_magnetic_atom": -39}, {"order": "spins opposed in all of the Mo–Mo pairs at 4.22 Å and all at 6.09 Å", "energy_meV_per_magnetic_atom": -38}, {"order": "spins opposed in 2/3 of the Mo–Mo pairs at 4.22 Å and 1/3 at 6.09 Å", "energy_meV_per_magnetic_atom": -26}, {"order": "spins opposed in 2/3 of the Mo–Mo pairs at 4.22 Å and 2/3 at 6.09 Å", "energy_meV_per_magnetic_atom": -24}, {"order": "parallel spins", "energy_meV_per_magnetic_atom": 0}]}, "ground_state": {"method": "r²SCAN+U", "program": "dft", "energy_above_hull_meV_per_atom": 35}, "notes_on_the_results": {"notes": ["By their coarse meshes of k-points, the list's energies can be several meV off.", "Started from a learned potential's guess instead, DFT relaxes the crystal into another form, with space group C2 and 15.29 Å³ per atom, which is 13 meV per atom lower, and which the energy above the hull doesn't count. That form is antiferromagnetic, with moments of up to 0.48 μB within atomic spheres.", "Spins are opposed in all of the Mo–Mo pairs at 4.21 Å and in none at 5.96 Å. The spins form (001) layers 2.4 to 5.0 Å apart, two up and two down. The pairs that O bridges at over 140° are Mo–O–Mo at 4.21 Å (180°), all opposed.", "This is the lowest state found from nine collinear starts. The list's distances and energies, per Mo, are from rougher runs with fewer k-points, on the structure relaxed from parallel spins. With the two compared states relaxed and with the full k-points, this state lies 40 meV per Mo below parallel spins. The list leaves out further states, from −12.5 up. In the list, the state at 0 is a metal.", "The electrons with a U may settle in several states, and this is the lowest that a search found in this cell."]}}